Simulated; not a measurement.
{"formula": "Sm2Mn3Sb4S12", "space_group": "P-1", "property": "the gap and the moments in a hybrid functional", "method": {"name": "a hybrid functional, starting from the crystal as relaxed in r²SCAN", "program": "dft", "settings": {"hybrid": "r2SCAN0"}, "run_in": "r²SCAN0", "as_run": ["The DFT code calculated the crystal as relaxed in r²SCAN, with no atom moved and in its magnetic order, in r²SCAN0, which has 25% exact exchange at every range, with the rest of exchange and correlation from r²SCAN."], "in_general": "Bands and any moments are made self-consistent in the hybrid from the ground state's magnetic order, with atoms held and without spin–orbit coupling. The less a crystal screens, the more exact exchange it needs. In our tests against 125 nonmagnetic solids' measured gaps, HSE06 was mostly nearer where PBE0 gave under 5 eV, which averaged 0.5 too wide. PBE0 was nearer above. Beyond 6.5 eV both fell short. The DFT code gives the levels and the moments, and our own scripts find the band edges among them.", "caveats": ["The 4f electrons of Sm are held in the core, so these bands lack their levels, some of which may really lie inside a gap.", "Our PAW files hold the 4f electrons of Sm in the core, as those of a trivalent ion, so its 4f moments and levels are left out unless a method treats that shell by name."]}, "notes": ["The DFT code calculated the crystal as relaxed in r²SCAN, with no atom moved and in its magnetic order, in r²SCAN0, which has 25% exact exchange at every range, with the rest of exchange and correlation from r²SCAN.", "The 4f electrons of Sm are held in the core, so these bands lack their levels, some of which may really lie inside a gap."], "structure": {"cell": {"a": 3.877, "b": 10.202, "c": 12.133, "alpha": 93.6, "beta": 98.51, "gamma": 100.7}, "sites": [["Sm", "2i", 0.1135, 0.3455, 0.8622], ["Mn", "1a", 0, 0, 0], ["Mn", "2i", 0.2229, 0.9937, 0.3822], ["Sb", "2i", 0.2829, 0.7349, 0.8201], ["Sb", "2i", 0.493, 0.3351, 0.5523], ["S", "2i", 0.0832, 0.4712, 0.6526], ["S", "2i", 0.1373, 0.0857, 0.1964], ["S", "2i", 0.187, 0.862, 0.544], ["S", "2i", 0.2677, 0.443, 0.1018], ["S", "2i", 0.4174, 0.8187, 0.024], ["S", "2i", 0.478, 0.1967, 0.7123]], "relaxed_in": "r²SCAN", "starting_structure": "a measured one from the Crystallography Open Database"}, "values": {"band_gap_by_r²SCAN0_in_eV": 2.46}, "notes_on_the_results": {"notes": ["Band gap (r²SCAN0): 2.46 eV, indirect. The least direct gap is 2.83 eV. That is in the zone of the magnetic cell, which is twice as large as the crystal's primitive cell and folds its bands. r²SCAN's own gap is 1.19 eV, and its least direct gap is 1.43 eV.", "Moments in r²SCAN0: Mn1 4.39 (4.24 before), Mn2 4.39 (4.23 before) μB, with a net moment of 0.00 μB per formula unit."]}, "run_times": {"this_calculation": ["r²SCAN0 single point with band energies (42 atoms, 6 k-points, bands at 8 k-points, spin-polarised): 13 min on 32 vCPUs (AMD EPYC)."]}}